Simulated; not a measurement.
{"formula": "VZn2In", "space_group": "P4/mmm", "property": "magnetic ground state among collinear orders", "method": {"name": "r²SCAN", "program": "dft", "known_error": "On metals of V to Ni other than oxides and halides in our tests, it told rightly whether a magnet has a net moment or is an antiferromagnet in 82 of 96, made strong magnets' net moments 14% too large on average, and gave moments to 13 of 22 that have no magnetic order. Its competing phases and elements may have used any of our builds. Put on one zero, their energies agreed within 0.13 meV per atom in nine of ten, but about one magnetic run in fifty ended in another state."}, "notes": ["The moments are spins alone, and a site's is that within a sphere whose radius is about 0.4 of its atom's shortest bond.", "Plain r²SCAN's moments in the antiferromagnetic metals that we tested were about right where the measured ones are large, but 1 to 2 μB too high where those are about 2 μB or less. Plain r²SCAN also gives moments, small or large, to many metals that have no magnetic order."], "caution": "Some of these results are doubtful; see the notes after them.", "structure": {"cell": {"a": 4.02, "c": 3.95}, "sites": [["V", "1a", 0, 0, 0], ["Zn", "2e", 0, 0.5, 0.5], ["In", "1c", 0.5, 0.5, 0]], "relaxed_in": "r²SCAN", "starting_structure": "a calculated one from the Alexandria database"}, "values": {"magnetic_order": "antiferromagnetic", "kind_of_order_is_decided_in_this_method": true, "net_moment_μB_per_formula_unit": 0.0, "site_moments_μB": {"V": [1.84, -1.84]}, "list_of_orders": [{"order": "the ground state's order (spins opposed in none of the V–V pairs at 3.95 Å and all at 4.02 Å)", "energy_meV_per_magnetic_atom": -154}, {"order": "spins opposed in all of the V–V pairs at 3.95 Å and none at 4.02 Å", "energy_meV_per_magnetic_atom": -86}, {"order": "spins opposed in none of the V–V pairs at 3.95 Å and half at 4.02 Å", "energy_meV_per_magnetic_atom": -47}, {"order": "parallel spins (0.4 μB on V)", "energy_meV_per_magnetic_atom": 0}]}, "ground_state": {"method": "r²SCAN", "program": "dft", "energy_above_hull_meV_per_atom": 80}, "notes_on_the_results": {"notes": ["By their coarse meshes of k-points, the list's energies can be several meV off.", "Spins are parallel out to 3.95 Å, and opposed in all of the V–V pairs at 4.02 Å and in all at 5.64 Å. The spins form alternating (110) layers, 2.8 Å apart.", "This is the lowest state found from 14 collinear starts. The list's distances and energies, per V, are from rougher runs with fewer k-points, on one structure close to the final one. With the two compared states relaxed and with the full k-points, this state lies 133 meV per V below parallel spins."]}}